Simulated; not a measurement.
{"formula": "Pb(SCN)2", "space_group": "C2/c", "property": "orbital make-up of the electronic states", "method": {"name": "r²SCAN+rVV10, with Löwdin's projections of the states", "program": "our DFT code", "known_error": "In our tests on 61 crystals, our DFT code and VASP agreed within 0.05 eV on a centre and 1 point on a share nine times in ten, but another choice of orbitals often changes a share by 10 to 60% of itself, and typically moves a centre by 0.1 eV, or by 0.3 for an early metal's d and 0.7 for a metal's p."}, "notes": ["Our DFT code projects the states on free atoms' orbitals, made orthogonal by Löwdin's method, and our own script averages over energy, so counts and shares are approximate.", "A shell's centre is the mean energy of the middle 80% of its filled states, over all its element's atoms, and its marks are the means around their 10% and 90% points. Its count includes its share of the bonds, so a formally empty shell has one too.", "What a shell has below the lowest energy that is counted, as in the 2s bands of N, O and F, is left out, so its count can be short.", "Energies are from the valence-band top, and states are counted down to −12 eV, or −17 for Pb 6s. A shell may have gaps between its marks, so its centre is a mean and needn't be a level. Weight in a distant band can pull a mark far out, and the centre too.", "The shares of the highest filled and the lowest empty state are means over any states that are degenerate with them. Those within 0.3 eV can differ, since a flatter band nearby can outweigh that state.", "The rest of the states lies in shells that aren't named, such as most elements' outer s, or in no orbital, as between the atoms.", "These states are calculated without spin–orbit coupling, which would split Pb 6p.", "The remaining notes are on the crystal's structure and ground state.", "The gap in r²SCAN+rVV10 is typically 20 to 30% too narrow, by our tests.", "With spin–orbit coupling a gap in r²SCAN+rVV10 is usually too narrow, so it needn't be nearer the real one than the gap without."], "values": {"filled_shells": {"Pb 6s": {"electrons_per_atom": 1.9, "centre_eV": -6.32, "lower_mark_eV": -8.5, "upper_mark_eV": -1.5}, "Pb 6p": {"electrons_per_atom": 1.1, "centre_eV": -4.06, "lower_mark_eV": -6.8, "upper_mark_eV": -1.1}, "C 2p": {"electrons_per_atom": 2.1, "centre_eV": -4.29, "lower_mark_eV": -5.8, "upper_mark_eV": -3.3}, "N 2p": {"electrons_per_atom": 3.7, "centre_eV": -3.69, "lower_mark_eV": -6.3, "upper_mark_eV": -0.7}, "S 3p": {"electrons_per_atom": 4.2, "centre_eV": -2.5, "lower_mark_eV": -6.6, "upper_mark_eV": -0.5}}, "shares_within_0.3_eV_of_the_valence_band_top_percent": {"S 3p": 63, "N 2p": 24, "Pb 6s": 10, "C 2p": 1, "Pb 6p": 1, "the rest": 2}, "shares_within_0.3_eV_of_the_conduction_band_bottom_percent": {"Pb 6p": 51, "C 2p": 23, "N 2p": 13, "S 3p": 4, "the rest": 9}, "shares_of_the_highest_filled_state_percent": {"S 3p": 59, "N 2p": 23, "Pb 6s": 15, "C 2p": 1, "the rest": 2}, "shares_of_the_lowest_empty_state_percent": {"Pb 6p": 53, "C 2p": 24, "N 2p": 11, "S 3p": 4, "the rest": 8}}, "structure": {"cell": {"a": 9.692, "b": 6.537, "c": 8.105, "beta": 91.86}, "sites": [["Pb", "4e", 0, 0.0987, 0.25], ["C", "8f", 0.1191, 0.3643, 0.8973], ["N", "8f", 0.0568, 0.2215, 0.9438], ["S", "8f", 0.2063, 0.4422, 0.3309]], "relaxed_in": "r²SCAN+rVV10", "starting_structure": "a measured one from the Crystallography Open Database"}, "ground_state": {"method": "r²SCAN+rVV10", "program": "our DFT code", "energy_above_hull_meV_per_atom": 250, "magnetic_order": "none"}, "run_times": {"this_property": ["Our DFT code, r²SCAN+rVV10 single point with density of states (14 atoms, 75 k-points, 700-point k-mesh for the density of states): 21 s on 16 vCPUs (AMD EPYC)."]}}